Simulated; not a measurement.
{"formula": "C14H13N5O5S", "space_group": "P-1", "property": "spin–orbit splittings at the band edges", "method": {"name": "r²SCAN with spin–orbit coupling", "program": "dft", "known_error": "In our tests on 11 semiconductors with no atom heavier than tellurium, r²SCAN's split-off energies were typically 5% under the measured ones (in Carrier and Wei, arXiv:cond-mat/0403409), while its gaps are usually too narrow, and its spin splittings have had only one test against measurement (Sakano et al., arXiv:1205.3005)."}, "notes": ["The bands, and so the gap, were made self-consistent with spin–orbit coupling, with no atom moved.", "The crystal has an inversion, which with time reversal keeps every level twofold, so no band's spins are split.", "Coordinates of k are in the reciprocal axes of the conventional cell.", "The remaining notes are on the crystal's structure and ground state.", "In a crystal of molecules, the gap in r²SCAN+rVV10 was typically 35 to 45% narrower than by G₀W₀ in our tests."], "structure": {"cell": {"a": 8.706, "b": 8.635, "c": 11.342, "alpha": 76.56, "beta": 71.03, "gamma": 63.38}, "sites": [["C", "2i", 0.0148, 0.0267, 0.2386], ["C", "2i", 0.0315, 0.277, 0.4757], ["C", "2i", 0.0366, 0.6666, 0.0924], ["C", "2i", 0.043, 0.0754, 0.6597], ["C", "2i", 0.0593, 0.819, 0.4233], ["C", "2i", 0.1829, 0.0214, 0.2228], ["C", "2i", 0.2263, 0.8137, 0.407], ["C", "2i", 0.2651, 0.5808, 0.1684], ["C", "2i", 0.2802, 0.6885, 0.0583], ["C", "2i", 0.2865, 0.9176, 0.3063], ["C", "2i", 0.3196, 0.51, 0.755], ["C", "2i", 0.3917, 0.5117, 0.2398], ["C", "2i", 0.433, 0.8548, 0.8984], ["C", "2i", 0.4466, 0.3298, 0.9266], ["H", "2i", 0.0635, 0.8935, 0.8279], ["H", "2i", 0.0513, 0.5012, 0.2644], ["H", "2i", 0.0895, 0.3191, 0.9161], ["H", "2i", 0.1926, 0.5556, 0.8242], ["H", "2i", 0.2325, 0.1005, 0.1441], ["H", "2i", 0.2793, 0.2928, 0.4316], ["H", "2i", 0.3065, 0.7313, 0.4714], ["H", "2i", 0.3317, 0.8719, 0.8549], ["H", "2i", 0.3281, 0.4087, 0.708], ["H", "2i", 0.3337, 0.6172, 0.6867], ["H", "2i", 0.4161, 0.9164, 0.2933], ["H", "2i", 0.4093, 0.9805, 0.9221], ["H", "2i", 0.4363, 0.1986, 0.1659], ["O", "2i", 0.0339, 0.6143, 0.6047], ["O", "2i", 0.2868, 0.1613, 0.6911], ["O", "2i", 0.3203, 0.2874, 0.9656], ["O", "2i", 0.3851, 0.9159, 0.571], ["O", "2i", 0.3834, 0.4226, 0.3421], ["N", "2i", 0.1057, 0.5697, 0.1887], ["N", "2i", 0.1392, 0.7418, 0.0104], ["N", "2i", 0.2007, 0.2267, 0.4852], ["N", "2i", 0.4221, 0.7333, 0.0107], ["N", "2i", 0.4624, 0.4434, 0.8183], ["S", "2i", 0.2534, 0.0829, 0.6084]], "relaxed_in": "r²SCAN+rVV10", "starting_structure": "a measured one from the Crystallography Open Database"}, "values": {"r²SCAN_gap_without_the_coupling_eV": 2.57, "r²SCAN_gap_with_the_coupling_eV": 2.57, "valence_top_at": "zone-boundary point k = (0, 0.5, 0)", "conduction_bottom_at": "zone-boundary point k = (0.5, 0, 0)", "valence_spin_splitting_meV": 0, "valence_spin_splitting_coefficient_α_eV_Å": 0, "conduction_spin_splitting_meV": 0, "conduction_spin_splitting_coefficient_α_eV_Å": 0}, "ground_state": {"method": "r²SCAN+rVV10", "program": "dft", "energy_above_hull_meV_per_atom": 210, "magnetic_order": "none"}, "notes_on_the_results": {"notes": ["Without the coupling, neither edge is a threefold level that lies clear of the other bands, so no split-off energy is given."]}, "run_times": {"this_property": ["r²SCAN single point, 2 runs (76 atoms): 16 s (18 k-points) and 38 s (60 k-points) on 16 vCPUs (Intel Xeon).", "r²SCAN single point with band energies, 2 runs (76 atoms, 18 k-points): 45 s (bands at 45 k-points) and 73 s (bands at 95 k-points) on 16 vCPUs (Intel Xeon).", "r²SCAN+SOC single point with band energies (76 atoms, 18 k-points, with a search for the band edges over many further k-points): 74 s on 16 vCPUs (Intel Xeon).", "Together these used 66 vCPU-minutes."]}}